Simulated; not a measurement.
{"formula": "Ba4Sn3O10", "space_group": "I4/mmm", "property": "point defect", "of": {"defect": "O vacancy", "site": ["O", "4e", 0, 0, 0.0692]}, "method": {"name": "HSE06 supercell at one k-point, with the atoms held where r²SCAN left them after a search in PBEsol, and corrected for its size", "program": "VASP 6.6.1, with our DFT code for the band gap and the permittivities, and pydefect 0.10.1 for the correction", "known_error": "Seven anion vacancies' levels were 0.5 eV from measured ones on average."}, "notes": ["The remaining notes are on the crystal's structure and ground state.", "The gap of an oxide of Zn, Cd, In or tetravalent Sn in r²SCAN is often half the real one."], "caution": "Some of these results are doubtful; see the notes after them.", "values": {"host_band_gap_eV": 3.13, "stable_charges": null, "transition_levels": [{"charges": "+2/0", "above_valence_band_eV": null, "below_conduction_band_eV": null}]}, "structure": {"cell": {"a": 4.143, "c": 29.83}, "sites": [["Ba", "4e", 0, 0, 0.2969], ["Ba", "4e", 0, 0, 0.4313], ["Sn", "2a", 0, 0, 0], ["Sn", "4e", 0, 0, 0.1387], ["O", "4c", 0, 0.5, 0], ["O", "4e", 0, 0, 0.0692], ["O", "4e", 0, 0, 0.2078], ["O", "8g", 0, 0.5, 0.1379]], "relaxed_in": "r²SCAN", "starting_structure": "a calculated one from the Alexandria database"}, "ground_state": {"method": "r²SCAN", "program": "our DFT code", "energy_above_hull_meV_per_atom": 0, "magnetic_order": "none"}, "notes_on_the_results": {"notes": ["Charges from +2 to 0 were calculated, in a supercell of 85 atoms whose images lie 9.3 Å apart. There, at one mean-value k-point, away from Γ, VASP relaxed nine defect structures with PBEsol, and then, with r²SCAN, the best at each charge that the defect held. A relaxation stops, often at its first step in the second functional, once it is predicted to gain under 4 meV more in the first or 8 meV in the second, and that gain is counted. One that runs out of steps may have up to 50 meV left. The size correction (after Kumagai and Oba) uses a static permittivity of 14.9 to 18.6 by axis. Of three sites it is on the one that is lowest at a charge of +2, by 0.16 and 0.17 eV in PBEsol. Its other charges were started only there, and on another site its levels may differ. Of the four sites that O has, only three were calculated.", "VASP then ran HSE06 on two of the defect's structures and on the perfect cell, with the atoms held. Those are the states that were stable in r²SCAN or might become so, and the hybrid hasn't tested any other charge. The valence-band top is the perfect cell's highest level, moved by r²SCAN's step from its k-point to the true top, and the gap of 3.1 eV is HSE06's by our DFT code. These values leave out spin–orbit coupling, which hardly changes the ground state's gap.", "As the Fermi level rises through the gap, the defect's charge seems to go from +2 to 0. (+2/0) isn't settled: at a charge of +1, the search for a trapped electron found only one that has at most a quarter of its orbital on any one atom, and whose depth this method can't give. Such a carrier can still be a small polaron that one atom shares with its neighbours. By r²SCAN or r²SCAN+rVV10, with the self-interaction taken out, most that we examined had over two thirds of their orbital on seven atoms. Whatever that state's energy, the charges +2 and 0 cross 2.63 eV above the valence-band top and 0.50 eV below the conduction-band bottom. The charge of 0 may not be stable at all, since the state at a charge of +1 may lie lower. No negative state was found to be stable in the gap.", "Counting from the valence-band top, the study from r²SCAN's energies, in the same gap, has (+2/0) unsettled at 2.59 eV. Not all of that study's levels are settled.", "At a charge of +2, its 2 nearest Sn (at first 2.07 Å away) move about 0.2 Å outwards. At a charge of 0, its 2 nearest Sn (at first 2.07 Å away) move about 0.1 Å inwards.", "No run was made at a negative charge, since the search stops where PBEsol shows no level of the defect's own for more electrons, so such a state isn't ruled out.", "HSE06 often makes so wide a gap too narrow, by a few tenths of an eV or, in the widest, by over 2 eV, so levels may lie further from one edge or both than is given, and one just inside the true gap may be missed."]}, "run_times": {"this_property": ["Our DFT code, r²SCAN single point (17 atoms, 49 k-points): 8 s on 4 vCPUs (AMD EPYC).", "Our DFT code, HSE06 single point with band energies (17 atoms, 49 k-points, bands at 2 k-points): 71 s on 16 vCPUs (AMD EPYC).", "Our DFT code, r²SCAN single point with band energies (17 atoms, 81 k-points, bands at 4 k-points): 13 s on 4 vCPUs (AMD EPYC).", "Our DFT code, r²SCAN DFPT Γ-point phonons, permittivity and Born charges with their ground state (17 atoms, 81 k-points, further k-points of its own for the field's response): 46 s on 16 vCPUs (AMD EPYC).", "pydefect, finite-size charge corrections, 15 runs: 2 to 7 s each on 4 vCPUs, summing to 51 s.", "Its runs, timed or not, include those on the perfect crystal, and the semilocal search for the defect's structures."]}}